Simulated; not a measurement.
{"formula": "TbGa3", "space_group": "P6_3/mmc", "property": "phonon-limited electrical resistivity", "method": {"name": "Harmonic phonons and their coupling to the electrons by linear response in r²SCAN, without spin–orbit coupling, and then the Boltzmann equation, whose result our own script scales to the converged plasma energy", "program": "our DFT code", "known_error": "In our tests it gave 0.35 to 1.6 times the measured resistivities of 37 compounds, and typically 0.85 times, but no crystal in those tests has 4f moments."}, "notes": ["The mesh of phonons stands for a supercell 13 Å wide. The electrons' smearing of 0.4 eV, with which the phonons were calculated, can hide a weak charge-density wave. For the sums over the Fermi surface, the phonons and their coupling were interpolated onto a much denser mesh.", "The resistivity that is given without an axis is the inverse of the conductivity's mean over directions, the mean free path is a mean too, and the plasma energy a root mean square.", "The 4f moments of Tb, which would scatter the carriers too, are left out.", "In our tests on 20 superconductors, λ in r²SCAN was typically 1.5 times the value inferred from experiment.", "The remaining notes are on the crystal's structure and ground state.", "Tb is calculated as trivalent, with its 4f electrons held in the core, so their moment and levels are left out. Its PAW file is pslibrary's, regenerated with an added f projector that was set by agreement with VASP."], "caution": "Some of these results are doubtful; see the notes after them.", "structure": {"cell": {"a": 6.286, "c": 4.478}, "sites": [["Tb", "2c", "1/3", "2/3", 0.25], ["Ga", "6h", 0.8552, 0.7104, 0.25]], "relaxed_in": "r²SCAN", "starting_structure": "a calculated one from the Materials Project"}, "values": {"resistivity_300K_microohm_cm": 20, "resistivity_by_axis_300K_microohm_cm": {"a": 31, "c": 11}, "resistivity_rise_300K_percent_per_K": 0.35, "resistivity_77K_microohm_cm": 3.4, "resistivity_of_8nm_wire_along_best_of_three_axes_300K_microohm_cm": 17, "current_weighted_mean_free_path_300K_nm": 11, "drude_lifetime_300K_fs": 12, "electronic_thermal_conductivity_by_wiedemann_franz_300K_W_per_m_K": 37, "plasma_energy_eV": 4.6, "plasma_energy_by_axis_eV": {"a": 3.5, "c": 6.2}, "root_mean_square_fermi_speed_1e6_m_per_s": 0.79, "states_of_both_spins_at_fermi_level_per_eV_per_atom": 0.24, "electron_phonon_coupling_lambda": 0.35, "transport_electron_phonon_coupling": 0.36, "phonon_energy_below_which_half_of_the_transport_coupling_lies_meV": 15, "phonon_energy_below_which_half_of_the_resistivity_at_77K_lies_meV": 14}, "ground_state": {"method": "r²SCAN", "program": "our DFT code", "energy_above_hull_meV_per_atom": 0, "magnetic_order_without_4f_moments": "none"}, "notes_on_the_results": {"notes": ["In μΩ cm, the resistivity is 1207 times the transport coupling, λ_tr, over the square of the plasma energy in eV, times 0.97 for how fully 300 K excites the phonons, and times 0.98 for the rest: the current favours the states that scatter least, and the bands change within kT of the Fermi level. The rise with temperature and the value at 77 K are by Ziman's formula, which at 77 K lay 10 to 80% above the full Boltzmann equation in our tests.", "The wire is a square one along c, the best of three directions at right angles, whose walls scatter every electron diffusely. Wires in other directions may differ: in our two tests on cubic metals, they gave up to 7% more in NiAl, and about twice as much in ReO₃.", "The mean free path isn't scaled to the converged plasma energy, and its convergence with the mesh for the Fermi surface wasn't checked. With an eighth of the points on the mesh for the Fermi surface, the resistivity comes out within 1%, and the wire's differs by 1%. The full mesh's density of states is within 3% of the converged one. The phonons' own mesh wasn't refined. At q = (0, 0, 0.5) and q = (0.5, 0, 0.5) in the reciprocal axes of the cell that is given, where a distortion would double the primitive cell, the phonons are merely interpolated, so an instability there could be missed."]}, "run_times": {"this_property": ["Our DFT code, r²SCAN single point, 2 runs (8 atoms): 9 s (704 k-points) and 12 s (80 k-points) on 4 vCPUs (Intel Xeon).", "Our DFT code, r²SCAN relaxation, 2 runs (8 atoms): 12 s (324 k-points, 5 steps) and 35 s (704 k-points, 6 steps) on 4 vCPUs.", "Our DFT code, r²SCAN DFPT electron–phonon coupling with its ground state, Boltzmann resistivity and Eliashberg equations (8 atoms, 324 k-points, 12-point q-mesh, 6,144-point fine k- and q-mesh): 8.1 min on 60 vCPUs (Intel Xeon).", "Together these used 8.2 vCPU-hours."]}}